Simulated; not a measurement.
{"formula": "Rh6IrPt", "space_group": "P4/mmm", "property": "plasma frequency and Fermi velocity", "method": {"name": "r²SCAN", "program": "The DFT code and BoltzTraP2 26.3.1", "known_error": "In our tests on 28 metals, its plasma frequencies missed the measured ones by 13% in the median and were mostly too high, most of all in the magnets Fe and FeSn, at 1.7 and 2.6 times the measured."}, "notes": ["BoltzTraP2 interpolated the bands from 7800 irreducible k-points. The sums over the Fermi surface are at 300 K, without spin–orbit coupling. The plasma frequency is Drude's, unscreened. All electrons are taken to have one mean free path λ, which isn't calculated. Correlations that make electrons heavier are left out."], "values": {"plasma_frequency_eV": 7.74, "rms_fermi_velocity_1e5_m_per_s": 5.27, "resistivity_times_mean_free_path_1e-16_ohm_m2": 4.65, "lowest_plasma_frequency_eV": 7.05, "highest_plasma_frequency_eV": 8.06, "resistivity_times_mean_free_path_along_best_axis_1e-16_ohm_m2": 4.32, "resistivity_times_mean_free_path_along_worst_axis_1e-16_ohm_m2": 5.49}, "structure": {"cell": {"a": 3.82, "c": 7.653}, "sites": [["Rh", "1a", 0, 0, 0], ["Rh", "1b", 0, 0, 0.5], ["Rh", "4i", 0, 0.5, 0.2453], ["Ir", "1c", 0.5, 0.5, 0], ["Pt", "1d", 0.5, 0.5, 0.5]], "relaxed_in": "r²SCAN", "starting_structure": "a calculated one from the Open Quantum Materials Database"}, "ground_state": {"method": "r²SCAN", "program": "dft", "energy_above_hull_meV_per_atom": 0, "magnetic_order": "none"}, "notes_on_the_results": {"notes": ["The plasma frequency is 8.06 eV in the ab plane and 7.05 along c, with a root mean square of 7.74. On their own k-mesh, these sums have 1.15 states per eV and atom at the Fermi level.", "The resistivity times λ is 4.32 × 10⁻¹⁶ Ω m² in the ab plane and 5.49 along c, with a harmonic mean of 4.65."]}, "run_times": {"this_property": ["r²SCAN single point with band energies, 2 runs (8 atoms, 384 k-points): 15 s (bands at 75 k-points) and 17 s (bands at 175 k-points) on 4 vCPUs (AMD EPYC).", "r²SCAN single point with band energies, 19 runs (8 atoms, 384 k-points): from 11 s (bands at 440 k-points) to 18 s (bands at 969 k-points) on 16 vCPUs (AMD EPYC), summing to 4.5 min.", "BoltzTraP2, band interpolation and Boltzmann transport, 5 runs (8 atoms, 13 bands): from 10 s (75 irreducible k-points) to 1.8 min (2,907 irreducible k-points) on 4 vCPUs (AMD EPYC), summing to 2.9 min.", "BoltzTraP2, band interpolation and Boltzmann transport (8 atoms, 13 bands, 7,800 irreducible k-points): 5.0 min on 32 vCPUs (AMD EPYC).", "Together these used 4.1 vCPU-hours."]}}